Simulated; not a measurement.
{"formula": "MnF5", "space_group": "P2_1", "property": "surface energy and band edges", "of": {"face": "(0 0 1)", "termination": "half a plane of F, with F at 0.57 Å, Mn at 1.42 Å, half a plane of F at 1.62 Å and F at 1.77 Å beneath it as cut"}, "method": {"name": "r²SCAN+rVV10 on a slab, with HSE06 for the band edges that are marked so", "program": "dft", "known_error": "Magnets with a gap are untested, and on ten faces of other crystals ionisation energies were on average 0.8 eV too low in r²SCAN and 0.4 eV off in HSE06, and up to 1.7 and 1.1 too low."}, "notes": ["The slab was started in the crystal's magnetic order, and no other was tried at the face.", "Layers, chains or molecules can stay where the learned potential left them, with forces under the limit, so the outer atoms' moves are unsure.", "The moments are sizes, for each element's outermost atoms, however deep those lie. Each is within a sphere whose radius is about 0.4 of its atom's shortest bond, so a change in that bond at the face changes the value by that alone.", "The cut isn't flat, but goes round some atoms.", "The cut breaks no bond between nearest neighbours.", "The slab's atoms weren't shaken in DFT, so any distortion that orders the orbitals at the face may have been missed. In our tests with a U on six faces whose ions have a choice of orbitals, shaking lowered two surface energies, by 12 and 23%.", "The slab is bare and stoichiometric. A learned potential (PET-OMat) chose its cut and starting positions, from which r²SCAN+rVV10 relaxed it, with its middle held. A reconstruction may have been missed.", "The remaining notes are on the crystal's structure and ground state.", "Without a U, the gap in r²SCAN+rVV10 of a compound with moments on an open d shell can be several times too narrow.", "r²SCAN+rVV10 can choose the wrong magnetic order, or give one to a crystal that really has none."], "caution": "Some of these results are doubtful; see the notes after them.", "values": {"surface_energy_J_per_m2": 0.14, "ionisation_energy_eV": 9.74, "electron_affinity_eV": 9.37, "ionisation_energy_hse06_eV": 11.51, "electron_affinity_hse06_eV": 9.26, "gap_at_face_eV": 0.37, "tensile_surface_stress_averaged_over_directions_N_per_m": -0.1, "outer_atoms_move_out_from_slab_middle_A": {"F": -0.01}, "moment_within_spheres_of_topmost_atoms_μB": {"Mn": 1.65}, "their_moment_within_spheres_in_the_crystal_μB": {"Mn": 1.66}}, "structure": {"cell": {"a": 5.146, "b": 8.592, "c": 6.709, "beta": 95.31}, "sites": [["Mn", "2a", 0.1656, 0, 0.0557], ["Mn", "2a", 0.2882, 0.4082, 0.587], ["F", "2a", 0.1539, 0.1341, 0.2422], ["F", "2a", 0.1999, 0.8302, 0.929], ["F", "2a", 0.0426, 0.5868, 0.1181], ["F", "2a", 0.1259, 0.4021, 0.8377], ["F", "2a", 0.4399, 0.4098, 0.3739], ["F", "2a", 0.4342, 0.0831, 0.969], ["F", "2a", 0.3811, 0.8869, 0.2598], ["F", "2a", 0.0118, 0.9205, 0.5416], ["F", "2a", 0.2829, 0.2112, 0.6161], ["F", "2a", 0.3226, 0.6019, 0.639]], "relaxed_in": "r²SCAN+rVV10", "starting_structure": "a guess, made by putting other elements into another crystal's structure, and relaxing or resizing it with learned potentials", "slab": {"atoms": 72, "thickness_A": 20.0, "surface_cell": {"a": 5.15, "b": 8.59, "gamma": 90.0}}}, "ground_state": {"method": "r²SCAN+rVV10", "program": "dft", "energy_above_hull_meV_per_atom": 11, "magnetic_order": "ferromagnetic"}, "notes_on_the_results": {"notes": ["The electron affinity lies outside the usual range, so it may be wrong.", "In r²SCAN+U+rVV10 (U = 1.7 eV on Mn) the crystal has a gap of 0.46 eV. Here it's relaxed and cut without the U, which our slabs keep only for closed shells, or for magnets with a clear gap. The slab's d or f electrons may still have settled in other orbitals than the crystal's, which isn't checked directly.", "The remaining notes are on the crystal's structure and ground state.", "The crystal's relaxation moved far from the starting structure."]}, "run_times": {"this_property": ["The learned potential PET-OMat, first guess at the structure, which DFT may not use (24 atoms): 15 s on 4 vCPUs (Intel Xeon).", "The learned potential PET-OMat, screening and relaxations of candidate slabs, 5 runs: from 3.2 min (at most 96 atoms, 1 face) to 12 min (at most 96 atoms, 12 faces) on 16 vCPUs (AMD EPYC), summing to 32 min.", "r²SCAN+rVV10 single point, 21 runs (spin-polarised): from 27 s (24 atoms, 120 k-points) to 14 min (120 atoms, 12 k-points, cell with vacuum) on 16 vCPUs, summing to 59 min.", "r²SCAN+rVV10 single point (120 atoms, 44 k-points, spin-polarised, cell with vacuum): 26 min on 32 vCPUs (Intel Xeon).", "r²SCAN+rVV10 relaxation in a fixed cell, 8 runs (spin-polarised, cell with vacuum): from 65 s (48 atoms, 15 k-points, 6 steps) to 17 min (120 atoms, 10 k-points, 7 steps) on 16 vCPUs, summing to 55 min.", "r²SCAN+rVV10 single point with band energies, 6 runs (spin-polarised): from 16 s (24 atoms, 72 k-points, bands at 1 k-point) to 12 min (120 atoms, 12 k-points, bands at 22 k-points, cell with vacuum) on 16 vCPUs, summing to 32 min.", "HSE06 single point, 5 runs (spin-polarised): from 46 s (24 atoms, 24 k-points) to 22 min (72 atoms, 8 k-points, cell with vacuum) on 16 vCPUs, summing to 68 min.", "Together these used 79 vCPU-hours.", "These runs were for 5 cuts of its faces together."]}}